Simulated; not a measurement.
{"series": "Substitutional Pb at the Lomer edge dislocation in diamond-cubic elements", "what_changes": "the host", "about": "These values are gathered from the members' own records, and the series may have further members that aren't given here. A pair of members is compared in the methods that have both. The methods disagree on it if two put it in opposite orders, each by more than any stated margin, and it's otherwise too close to tell if one is within that margin. Signs are counted likewise. A percentage is null where the mean size is within the margin. Agreement between methods doesn't show that they're right.", "quantities": [{"quantity": "the binding energy at the best place found, with the Fermi level at mid-gap unless a note says otherwise, in eV (positive for attraction)", "methods_and_checks": ["Plane-wave PAW DFT, on periodic arrays of dislocations 1 to 4 nm apart. r²SCAN relaxed the structures, and the other methods are single points. This kind of calculation missed its small check against measurements. In Si, r²SCAN binds neutral O 44% and neutral B 90% more strongly than measured, and neutral Au 53% more weakly, though measurements average over sites. A weaker check of sites, mostly against images of nitride alloys, passed with 9 of 10: in eight cases in GaN, AlN and diamond (four from one experiment) r²SCAN puts the solute on the observed side of the core, as its size alone would, and in GaN it picks the dislocation that gathers more Al, but not the one that gathers more Mg. Binding energies in other hosts, and the charge levels, are unchecked."], "members": [{"member": "Si", "note": "Its record lists doubts.", "r²SCAN": 1.25, "HSE06": 1.23, "dielectric-dependent r²SCAN hybrid": 1.26}, {"member": "Ge", "note": "Its Fermi level is 12% of the way up the gap. In r²SCAN the clean cell would itself take up charge at that Fermi level, so the neutral line isn't the true reference there. Its record lists other doubts.", "r²SCAN": 0.99, "HSE06": 0.96, "dielectric-dependent r²SCAN hybrid": 1.0}], "agreement": {"margin": 0.03, "all methods": {"on_each_member's_sign": {"agree": 2, "disagree": 0}, "on_each_pair's_order": {"agree": 1, "disagree": 0}}, "HSE06 against r²SCAN": {"on_each_member's_sign": {"agree": 2, "disagree": 0}, "on_each_pair's_order": {"agree": 1, "disagree": 0}, "mean_difference": -0.025, "mean_absolute_difference_as_percent_of_the_mean_size": 2.2, "mean_absolute_difference_in_changes_between_members_as_percent_of_their_mean_size": 3.8}, "dielectric-dependent r²SCAN hybrid against r²SCAN": {"on_each_member's_sign": {"agree": 2, "disagree": 0}, "on_each_pair's_order": {"agree": 1, "disagree": 0}, "mean_difference": 0.01, "mean_absolute_difference_as_percent_of_the_mean_size": 0.9, "mean_absolute_difference_in_changes_between_members_as_percent_of_their_mean_size": 0.0}}}]}